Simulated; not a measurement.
{"formula": "Cs2Au2Cd3", "space_group": "C2/m", "property": "relaxed structure and formation energy", "method": {"name": "r²SCAN", "program": "dft", "known_error": "On alloys and other crystals with few anions or none in our tests, it missed measured formation enthalpies by 0.05 eV per atom and volumes by 1.5% on average. Its competing phases and elements may have used any of our builds. Put on one zero, their energies agreed within 0.13 meV per atom in nine of ten, but about one magnetic run in fifty ended in another state."}, "notes": ["A learned potential took the relaxation's first steps, and DFT finished it. No distortion of lower symmetry was looked for, except any that an order of spins or orbitals brings, so the crystal may be unstable against one.", "The values with spin–orbit coupling rest on a further run, with no atom moved. All the others leave it out.", "The hull is built from a list of measured and predicted phases of these elements, in the same method. Most of those were relaxed by a learned potential and then loosely by DFT, which in a few left the potential's cell as it was.", "In our tests the cohesive energies of 22 transition metals missed by 0.4 eV per atom on average, and a compound carries its elements' errors in proportion.", "The states at the Fermi level are averaged over about 0.1 eV.", "A label such as Cd1 counts that element's sites, in the structure's order.", "The formation energy is relative to bcc Cs, fcc Au and hcp Cd.", "Our list of phases has no other structure of this formula, so none was compared."], "values": {"formation_energy_eV_per_atom": -0.246, "energy_above_hull_meV_per_atom": 3, "cohesive_energy_eV_per_atom": 1.88, "band_gap_eV": 0.0, "states_at_fermi_level_per_eV_per_atom": 0.33, "unenhanced_sommerfeld_coefficient_mJ_per_K2_per_mol_of_atoms": 0.77, "density_g_per_cm3": 7.29, "volume_Å3_per_atom": 32.46, "magnetic_order": "none", "formation_energy_with_spin_orbit_eV_per_atom": -0.243, "band_gap_with_spin_orbit_eV": 0.0, "states_at_fermi_level_with_spin_orbit_per_eV_per_atom": 0.33, "dimensions_of_bonding": 3, "is_polar": false, "nearest_neighbours_Å": {"Au–Cd": 2.83, "Cs–Au": 3.57}, "neighbours": {"Cs": "4 Au (1 at 3.57, 1 at 3.90 and 2 at 3.95 Å), 8 Cd at 3.81 to 4.18 Å and 3 Cs (1 at 3.98 and 2 at 4.13 Å)", "Au": "5 Cd (2 at 2.83, 2 at 2.87 and 1 at 2.89 Å), 1 Au at 3.10 Å and 4 Cs (1 at 3.57, 1 at 3.90 and 2 at 3.95 Å)", "Cd1": "4 Au at 2.83 Å, 2 Cd at 3.02 Å and 6 Cs (2 at 4.10 and 4 at 4.14 Å)", "Cd2": "3 Au (2 at 2.87 and 1 at 2.89 Å), 3 Cd (2 at 2.99 and 1 at 3.02 Å) and 5 Cs (1 at 3.81, 2 at 4.03 and 2 at 4.18 Å)"}, "lowest_mixture_of_other_formulas": [{"formula": "CsAuCd2", "space_group": "R3m", "share_of_atoms": 0.857, "formation_energy_eV_per_atom": -0.229, "structure_is_from": "Alexandria"}, {"formula": "CsAu", "space_group": "Cmcm", "share_of_atoms": 0.143, "formation_energy_eV_per_atom": -0.366, "structure_is_from": "Alexandria"}], "energy_above_that_mixture_meV_per_atom": 3}, "structure": {"cell": {"a": 13.449, "b": 4.733, "c": 8.659, "beta": 124.45}, "sites": [["Cs", "4i", 0.3629, 0, 0.2311], ["Au", "4i", 0.3829, 0, 0.7993], ["Cd", "2a", 0, 0, 0], ["Cd", "4i", 0.1678, 0, 0.4215]], "relaxed_in": "r²SCAN", "before_relaxation": {"source": "a calculated one from the Open Quantum Materials Database", "space_group": "C2/m", "cell": {"a": 13.357, "b": 4.788, "c": 8.69, "beta": 123.6}, "sites": [["Cs", "4i", 0.362, 0, 0.232], ["Au", "4i", 0.3816, 0, 0.7988], ["Cd", "2a", 0, 0, 0], ["Cd", "4i", 0.1637, 0, 0.4226]]}}, "notes_on_the_results": {"notes": ["The CsAu in the mixture lies 6 meV per atom below a measured form, which is in space group Pm-3m (COD 1517937).", "The relaxed crystal is itself among the listed phases, one from OQMD.", "No lower state came from starting with parallel spins."]}, "run_times": {"relaxation_and_ground_state": ["The learned potential PET-MAD, first guess at the structure, which DFT may not use (7 atoms): 9 s on 4 vCPUs (AMD EPYC).", "r²SCAN single point, 4 runs (7 atoms): from 7 s (45 k-points, spin-polarised) to 17 s (160 k-points, spin-polarised, light settings) on 4 vCPUs (AMD EPYC), summing to 48 s.", "r²SCAN single point (7 atoms, 432 k-points): 36 s on 16 vCPUs (Intel Xeon).", "r²SCAN relaxation (7 atoms, 192 k-points, 6 steps): 11 s on 16 vCPUs (AMD EPYC).", "r²SCAN single point with band energies (7 atoms, 225 k-points, bands at 298 k-points): 8 s on 16 vCPUs (AMD EPYC).", "r²SCAN single point with density of states (7 atoms, 108 k-points, 864-point k-mesh for the density of states): 8 s on 16 vCPUs (AMD EPYC).", "r²SCAN+SOC single point with density of states (7 atoms, 108 k-points, 864-point k-mesh for the density of states): 23 s on 16 vCPUs (AMD EPYC).", "Together these used 27 vCPU-minutes."]}}